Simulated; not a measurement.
{"reaction": "SrH2 → SrH + H", "what": "Loss of H from strontium dihydride as a radical, in the gas", "about": "Each species is calculated as one uncharged molecule in vacuum, in its lowest form found, whatever its form in a real solid, liquid or vapour. Molecules are chosen to fill series, and some have never been made.", "series": ["Loss of H from MH2 as a radical, in the gas", "Loss of X from SrX2 as a radical, in the gas"], "method": {"program": "The DFT code, in Gaussian basis sets, with all electrons and scalar relativity (X2C).", "structures": "Shapes, conformers and spins were searched with the learned potential OrbMol-v2. The lowest few of each spin were then relaxed in PBE0-D3(BJ), which also gave the harmonic vibrations. That used x2c-TZVPPall on C and H, and the energies' basis on other atoms.", "energies": "Single points on those structures, each with a search for lower electronic states, in x2c-TZVPPall (quadruple zeta from K on) with added diffuse functions, and with no counterpoise correction. Open shells are unrestricted, and so is a singlet where that lowers it. Each species has the spin that is lowest in ωB97M-V, which is the main method. ωB97M(2) is a double hybrid.", "CCSD(T)": "On restricted Hartree–Fock orbitals, in x2c-TZVPPall, plus MP2's change on going to x2c-QZVPPall with added diffuse functions. Hf to Hg instead have cc-pwCVTZ-PP and cc-pwCVQZ-PP, with core potentials. The valence is correlated, with any shells just under it, and the rest is frozen. It isn't extrapolated to a complete basis.", "thermal_terms": "An ideal gas at 1 bar, of rigid rotors with PBE0-D3(BJ)'s unscaled harmonic vibrations. The entropy of modes under about 100 cm⁻¹ is damped by Grimme's formula. Only one conformer counts, so entropies and free energies of floppy molecules are rough. All the methods share these terms, and the spin–orbit shift.", "charges_and_bond_orders": "Intrinsic charges and spin populations come from the DFT code's own form of intrinsic atomic orbitals, and bond orders are Wiberg–Mayer indices in similar orbitals.", "spin_orbit_coupling": "Its shift is that of self-consistent two-component PBE0, in a triple-zeta basis with spin–orbit core potentials on heavy atoms. A light degenerate radical has its first-order lowering instead, and a free F, Cl or Br atom has its hydride's shift plus that lowering (an atom's from the DFT code's built-in PBE atom)."}, "check_against_measurements": "This reaction counts as unchecked, as the check had too few cases like it. On 36 measured main-group bond enthalpies (nearly all to H, halogens or alkyls, and none of them to Ga or In), ωB97M-V is off by a mean of 10 kJ/mol (3.1%), and passes the marks that were set beforehand.", "check_of_the_search": "Of 139 random reactions that were searched again, with 2.5 times the effort and other random starts, 0 of 263 species and 2 of 32 saddles came out over 4 kJ/mol lower. The largest fall in a barrier was 41 kJ/mol (13%). The reaction enthalpies moved by a mean of 0.1 kJ/mol (0.04%). That leaves out 1 whose repeat hadn't ended.", "products_less_reactants": {"enthalpy_at_298_K_kJ_per_mol": {"ωB97M-V": 247.5, "PBE0-D3(BJ)": 223.9, "r²SCAN-D4": 231.9, "ωB97M(2)": 227.1, "CCSD(T)": 236.1}, "agreement": "The 5 values agree on its sign. They span 24 kJ/mol, or 10% of ωB97M-V's.", "its_parts_kJ_per_mol": {"ωB97M-V electronic energy": 252.8, "spin–orbit shift": 0.0, "PBE0-D3(BJ) zero-point energy": -9.2, "heating to 298 K": 3.9}, "PBE0-D3(BJ)_entropy_at_298_K_J_per_mol_K": 94, "ωB97M-V_Gibbs_energy_at_1_bar_kJ_per_mol": {"298 K": 220, "500 K": 200, "700 K": 181}, "D3(BJ)_dispersion's_part_of_PBE0's_value_kJ_per_mol": 0.3}, "the_broken_bond_in_PBE0-D3(BJ)": {"ligand": "H", "distances_Å": {"Sr–H": 2.156}, "bond_order": 0.5, "relaxed_force_constant_N_per_m": 82, "ligand's_intrinsic_charge_e": -0.75, "ligand's_Bader_charge_e": -0.75, "electronic_energy_to_part_the_unrelaxed_fragments_kJ_per_mol": 228, "their_relaxation_afterwards_kJ_per_mol": {"the rest": 0, "the ligand": 0}}, "ceilings_on_the_rate": {"method": "A rough ceiling, as no path was searched: the equilibrium constant, times the rate at which the two products would rejoin if every collision of hard spheres 5 Å across did so, and at most kT/h. A barrier to rejoining, a change of spin or the need to line up makes the real rate lower, perhaps by powers of ten. It's the forward rate alone, in the high-pressure limit, so a small molecule at a reactor's pressure can be far slower, and a surface far faster. The rates aren't checked against measurements, and an error of 10 kJ/mol changes one 8-fold at 300 °C. The methods share their entropies, whose error can be tenfold too, and isn't in the spread.", "200 °C": {"log10_of_the_rate_per_s": {"ωB97M-V": -11.8, "PBE0-D3(BJ)": -9.2, "r²SCAN-D4": -10.1, "ωB97M(2)": -9.6, "CCSD(T)": -10.5}, "spread_across_methods_in_powers_of_ten": 2.6, "in_ωB97M-V": {"set_by": "the products' parting", "ΔH_kJ_per_mol": 249, "log10_of_the_prefactor_of_exp(−ΔH/RT)_per_s": 15.7}}, "300 °C": {"log10_of_the_rate_per_s": {"ωB97M-V": -7.1, "PBE0-D3(BJ)": -4.9, "r²SCAN-D4": -5.6, "ωB97M(2)": -5.2, "CCSD(T)": -6.0}, "spread_across_methods_in_powers_of_ten": 2.2, "in_ωB97M-V": {"set_by": "the products' parting", "ΔH_kJ_per_mol": 249, "log10_of_the_prefactor_of_exp(−ΔH/RT)_per_s": 15.7}}, "400 °C": {"log10_of_the_rate_per_s": {"ωB97M-V": -3.7, "PBE0-D3(BJ)": -1.9, "r²SCAN-D4": -2.5, "ωB97M(2)": -2.1, "CCSD(T)": -2.8}, "spread_across_methods_in_powers_of_ten": 1.8, "in_ωB97M-V": {"set_by": "the products' parting", "ΔH_kJ_per_mol": 250, "log10_of_the_prefactor_of_exp(−ΔH/RT)_per_s": 15.7}}}, "species": [{"species": "SrH2", "name": "strontium dihydride", "formula": "H2Sr", "spin": "singlet", "starts_relaxed": {"by the learned potential": 8, "by DFT, until clearly higher": 3}, "in_PBE0-D3(BJ)": {"bonds_to_the_centre": [{"ligand": "H", "count": 2, "distances_Å": {"Sr–H": 2.156}, "bond_order": 0.5, "relaxed_force_constant_N_per_m": 82, "ligand's_intrinsic_charge_e": -0.75}], "angles_degrees": {"H–Sr–H": [126]}, "centre's_charge_e": {"intrinsic": 1.49, "Bader": 1.51}, "dipole_moment_D": 6.04, "highest_filled_level_eV": -5.42, "orbital_gap_eV": 3.77, "zero_point_energy_kJ_per_mol": 16.5, "entropy_at_298_K_J_per_mol_K": 233, "strongest_harmonic_infrared_bands_[cm⁻¹,km/mol]": [[338, 354], [1176, 972], [1240, 128]], "atoms_Å": "Sr 0.000 0.000 0.000; H -2.020 -0.416 0.629; H 1.196 -1.236 -1.300"}}, {"species": "SrH", "name": "strontium monohydride", "formula": "HSr", "spin": "doublet", "⟨S²⟩_in_ωB97M-V": 0.752, "starts_relaxed": {"by the learned potential": 8, "by DFT, until clearly higher": 1}, "in_PBE0-D3(BJ)": {"bonds_to_the_centre": [{"ligand": "H", "count": 1, "distances_Å": {"Sr–H": 2.131}, "bond_order": 0.48, "relaxed_force_constant_N_per_m": 86, "ligand's_intrinsic_charge_e": -0.81}], "centre's_charge_e": {"intrinsic": 0.81, "Bader": 0.74}, "centre's_intrinsic_spin_population": 0.81, "dipole_moment_D": 2.94, "highest_filled_level_eV": -3.79, "orbital_gap_eV": 1.92, "zero_point_energy_kJ_per_mol": 7.2, "entropy_at_298_K_J_per_mol_K": 212, "strongest_harmonic_infrared_bands_[cm⁻¹,km/mol]": [[1211, 354]], "atoms_Å": "Sr 0.000 0.000 0.000; H -1.761 0.567 1.058"}}, {"species": "H", "name": "hydrogen atom", "formula": "H", "smiles": "[H]", "spin": "doublet", "⟨S²⟩_in_ωB97M-V": 0.75}], "run_times": ["search over shapes, conformers and spins, with the learned potential OrbMol-v2, 2 runs (2 to 3 atoms): 10 to 18 s each on 4 vCPUs (AMD EPYC).", "PBE0-D3(BJ) relaxations and vibrations, in the DFT code, 3 runs (1 to 3 atoms): 4 to 49 s each on 4 vCPUs (AMD EPYC, Intel Xeon).", "single points in four functionals, with PBE0's charges and bond orders, in the DFT code, 3 runs (1 to 3 atoms): 7 to 39 s each on 4 vCPUs (AMD EPYC, Intel Xeon).", "PBE0 single points without and with spin–orbit coupling, in the DFT code, 3 runs (1 to 3 atoms): 3 to 14 s each on 4 vCPUs (AMD EPYC).", "CCSD(T) in a triple-zeta basis, and MP2 in a quadruple-zeta one, in the DFT code, 3 runs (1 to 3 atoms): 2 to 18 s each on 4 vCPUs (AMD EPYC).", "PBE0-D3(BJ) single points of the two unrelaxed fragments, in the DFT code (2 atoms): 7 s on 4 vCPUs (AMD EPYC)."]}